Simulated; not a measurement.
{"formula": "NaCa2IO6", "space_group": "P2_1/c", "property": "point defect", "of": {"defect": "Mg on Na's site"}, "method": {"name": "HSE06 supercell at one k-point, with the atoms held where r²SCAN left them after a search in PBEsol, and corrected for its size", "program": "VASP 6.6.1, with our DFT code for the band gap and the permittivities, and pydefect 0.10.1 for the correction"}, "notes": ["Charges from +1 to −1 were calculated, in a supercell of 80 atoms whose images lie 11.0 Å apart. There, at one mean-value k-point, away from Γ, VASP relaxed eleven defect structures with PBEsol, and then, with r²SCAN, the best at each charge that the defect held. A relaxation stops, often at its first step in the second functional, once it is predicted to gain under 4 meV more in the first or 8 meV in the second, and that gain is counted. One that runs out of steps may have up to 50 meV left. The size correction (after Kumagai and Oba) uses a static permittivity of 8.8 to 12.4 by axis.", "This Mg has its usual valence at a charge of +1, so at −1 the last electrons may be trapped on the host's atoms beside it, or lie in its own 3s shell. Only the nearest neighbours are listed, so longer bonds may be left out.", "The remaining notes are on the crystal's structure and ground state.", "The gap in r²SCAN is typically 20 to 30% too narrow, by our tests."], "caution": "Some of these results are doubtful; see the notes after them.", "structure": {"cell": {"a": 5.517, "b": 5.797, "c": 9.566, "beta": 124.07}, "sites": [["Na", "2a", 0, 0, 0], ["Ca", "4e", 0.2246, 0.0593, 0.7436], ["I", "2d", 0.5, 0, 0.5], ["O", "4e", 0.1769, 0.1749, 0.4543], ["O", "4e", 0.2636, 0.7333, 0.4276], ["O", "4e", 0.3933, 0.0565, 0.2789]], "relaxed_in": "r²SCAN", "starting_structure": "a calculated one from the Materials Project"}, "values": {"host_band_gap_eV": 4.89, "stable_charges": null, "transition_levels": [{"charges": "+1/-1", "above_valence_band_eV": null, "below_conduction_band_eV": null}]}, "ground_state": {"method": "r²SCAN", "program": "our DFT code", "energy_above_hull_meV_per_atom": 0, "magnetic_order": "none"}, "notes_on_the_results": {"notes": ["VASP then ran HSE06 on two of the defect's structures and on the perfect cell, with the atoms held. Those are the states that were stable in r²SCAN or might become so, and the hybrid hasn't tested any other charge. The valence-band top is the perfect cell's highest level, moved by r²SCAN's step from its k-point to the true top, and the gap of 4.9 eV is HSE06's by our DFT code. These values leave out spin–orbit coupling, which hardly changes the ground state's gap.", "The study in r²SCAN has these doubts. At a charge of −1, but for the move of the conduction-band bottom to HSE06's, electrons are bound hardly more deeply than in the perfect crystal, if at all, and may lie on the host. So that charge isn't counted. Whether a charge more negative than 0 is stable isn't known, since that turns on an energy that this method can't give. The hybrid ran only on its structures, so a level beside a charge of −1 isn't settled here either.", "As the Fermi level rises through the gap, the defect's charge seems to go from +1 to −1. (+1/−1) isn't settled: at a charge of 0, the search for a trapped electron found only one that has at most a quarter of its orbital on any one atom, and whose depth this method can't give. Such a carrier can still be a small polaron that one atom shares with its neighbours. By r²SCAN or r²SCAN+rVV10, with the self-interaction taken out, most that we examined had over two thirds of their orbital on seven atoms. Whatever that state's energy, the charges +1 and −1 cross 4.10 eV above the valence-band top and 0.79 eV below the conduction-band bottom, so the donor level is at least that deep. The charge of −1 may not be stable at all, since the state at a charge of 0 may lie lower.", "Counting from the valence-band top, the study from r²SCAN's energies, in the same gap, has (+1/−1) unsettled at 4.01 eV. Not all of that study's levels are settled.", "At a charge of +1, it has 6 O at 2.17 to 2.20 Å, where Na had 6 O at 2.27 to 2.36 Å. At a charge of −1, it has 6 O at 1.93 to 2.25 Å, where Na had 6 O at 2.27 to 2.36 Å.", "HSE06 often makes so wide a gap too narrow, by a few tenths of an eV or, in the widest, by over 2 eV, so levels may lie further from one edge or both than is given, and one just inside the true gap may be missed."], "on_the_method": {"known_error": "Twenty donors' levels were 0.13 eV from measured ones on average, but the eight deeper than 0.1 eV were 0.3 off and the worst 1.2."}}, "run_times": {"this_property": ["Our DFT code, r²SCAN single point (20 atoms, 36 k-points): 14 s on 4 vCPUs (Intel Xeon).", "Our DFT code, HSE06 single point with band energies (20 atoms, 24 k-points, bands at 3 k-points): 67 s on 16 vCPUs (Intel Xeon).", "Our DFT code, r²SCAN single point with band energies (20 atoms, 72 k-points, bands at 4 k-points): 19 s on 4 vCPUs (Intel Xeon).", "Our DFT code, r²SCAN DFPT Γ-point phonons, permittivity and Born charges with their ground state (20 atoms, 36 k-points, further k-points of its own for the field's response): 41 s on 16 vCPUs (AMD EPYC).", "pydefect, finite-size charge corrections, 16 runs: 2 to 3 s each on 4 vCPUs (AMD EPYC), summing to 37 s.", "Its runs, timed or not, include those on the perfect crystal, and the semilocal search for the defect's structures."]}}